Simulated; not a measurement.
{"formula": "Mn2VO4(OH)", "space_group": "Pnma", "property": "band gap", "method": {"name": "HSE06, without phonons or spin–orbit coupling", "program": "dft", "known_error": "In our tests on 44 magnetic insulators of 3d metals, HSE06 missed the measured gap, mostly an edge of absorption, by 0.7 eV on average, and was usually too wide."}, "notes": ["The least direct gap is taken within one spin.", "HSE06's band edges were sought on its k-mesh, at points where the ground state's bands lie at or near their edges, and where its own levels pointed to a narrower gap. So a place that symmetry doesn't fix is usually taken from those bands, and is only rough.", "Excitations within a partly filled d shell can absorb light far below this gap.", "Coordinates of k are in the reciprocal axes of the conventional cell.", "The remaining notes are on the crystal's structure and ground state.", "r²SCAN+U can choose the wrong magnetic order, or give one to a crystal that really has none."], "caution": "The crystal's structure or ground state is in some doubt; see the notes after the results.", "structure": {"cell": {"a": 14.906, "b": 6.094, "c": 9.159}, "sites": [["Mn", "4c", 0.0716, 0.25, 0.0806], ["Mn", "4c", 0.2872, 0.25, 0.1574], ["Mn", "8d", 0.1381, 0.5031, 0.3743], ["V", "4c", 0.0753, 0.25, 0.6861], ["V", "4c", 0.335, 0.25, 0.5257], ["O", "4c", 0.0535, 0.25, 0.3083], ["O", "4c", 0.0994, 0.25, 0.8665], ["O", "4c", 0.253, 0.25, 0.3852], ["O", "4c", 0.2744, 0.25, 0.9259], ["O", "4c", 0.4351, 0.25, 0.4464], ["O", "4c", 0.4615, 0.25, 0.8434], ["O", "8d", 0.1213, 0.0159, 0.609], ["O", "8d", 0.1712, 0.512, 0.1332], ["H", "4c", 0.2124, 0.25, 0.8907], ["H", "4c", 0.4924, 0.25, 0.1564]], "relaxed_in": "r²SCAN+U (U = 1.7 eV on Mn and 1 eV on V)", "starting_structure": "a measured one from the Crystallography Open Database"}, "values": {"band_gap_eV": 2.8, "gap_type": "indirect", "valence_top_at": "near k = (0, 0, 0.22)", "conduction_bottom_at": "near k = (0, 0.22, 0)", "least_direct_gap_eV": 2.84, "least_direct_gap_at": "Γ", "sizes_of_the_largest_moments_within_atomic_spheres_μB": {"Mn": 4.22}}, "ground_state": {"method": "r²SCAN+U", "program": "dft", "energy_above_hull_meV_per_atom": 2, "band_gap_eV": 1.81, "magnetic_order": "ferrimagnetic"}, "notes_on_the_results": {"notes": ["At their nearest, the two edges' k-points lie 0.27 Å⁻¹ apart.", "Both edges belong to the spin of the positive moments.", "The remaining notes are on the crystal's structure and ground state.", "In its magnetic order, a distortion shifts atoms by up to 0.01 Å, which is averaged out in the structure that is given."]}, "run_times": {"this_property": ["HSE06 single point with band energies (72 atoms, 6 k-points, bands at 8 k-points, spin-polarised): 2.5 min on 32 vCPUs (AMD EPYC)."]}}